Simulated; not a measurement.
{"formula": "Ba2SiO4", "space_group": "Pnma", "property": "pair of antisites", "of": {"defect": "Ba and Si on each other's sites", "ends_as": "another defect, in which an exchanged atom lies far from the site that it was given", "charge": 0}, "method": {"name": "r²SCAN supercell, relaxed in a fixed cell", "program": "dft", "known_error": "It wasn't checked against measurement; in seven tests a larger cell changed it by up to 0.34 eV, and may change it by more where the two atoms aren't neighbours or leave their sites."}, "notes": ["Two nearby atoms of unlike elements, from among Ba and Si, were exchanged in a supercell of 112 atoms that repeats every 12.7 Å, and all atoms were relaxed in the fixed cell.", "Only the neutral defect was calculated, though in a crystal with a gap a charged one may cost less.", "An element's sites are numbered in the order in which the structure lists them.", "The remaining notes are on the crystal's structure and ground state.", "The gap in r²SCAN is typically 20 to 30% too narrow, by our tests."], "caution": "Some of these results are doubtful; see the notes after them.", "structure": {"cell": {"a": 7.521, "b": 5.802, "c": 10.257}, "sites": [["Ba", "4c", 0.0086, 0.25, 0.1943], ["Ba", "4c", 0.3389, 0.25, 0.9155], ["Si", "4c", 0.272, 0.25, 0.5794], ["O", "4c", 0.194, 0.25, 0.4291], ["O", "4c", 0.4886, 0.25, 0.584], ["O", "8d", 0.1929, 0.0189, 0.6499]], "relaxed_in": "r²SCAN", "starting_structure": "a calculated one from the Materials Project"}, "values": {"energy_to_exchange_two_nearby_atoms_eV": 7.59}, "ground_state": {"method": "r²SCAN", "program": "dft", "energy_above_hull_meV_per_atom": 0, "magnetic_order": "none"}, "notes_on_the_results": {"notes": ["The cheapest pair is Ba2–Si (3.46 Å), whose exchange takes 7.59 eV.", "The exchanged Si ends 1.4 Å from the site that it was given, so the energy is that of what the swap turns into, and not of a plain pair of antisites. The distances that shorten by 0.4 Å or more, to under 3.6 Å, are 2 O–Si from 2.90 to 1.59 Å, 1 Ba–O from 3.06 to 2.61 Å, 1 Ba–O from 3.58 to 2.64 Å, 1 O–Si from 2.88 to 1.68 Å, 1 O–Si from 3.11 to 1.71 Å, 1 Ba–Si from 4.20 to 3.18 Å and 20 more, which may include new bonds. Besides, 1 Si, 1 Ba and 6 O move by 0.7 to 2.5 Å.", "The crystal's gap in r²SCAN is 5.40 eV, and the swap leaves 8.0 electrons in it, about 0.6 eV above the valence band (from 0.3 to 0.9 eV in this cell). Its empty levels lie down to about 0.2 eV under the conduction band, and further filled levels lie up to about 0.2 eV above the valence band.", "A learned potential (PET-OMat) gave DFT its first guess. It also pushed the atoms around this pair to look for other minima, and the lowest that it reached in that way led DFT to the form that counts. Further pairs were relaxed only with that potential, which puts Ba2–Si (3.48 Å), Ba1–Si (3.54 Å) and Ba2–Si (3.26 Å) higher, though it can misrank them, but can't rule out Ba1–Si (3.32 Å)."]}, "run_times": {"this_property": ["The learned potential PET-OMat, relaxations of a supercell with an antisite pair (112 atoms, 5 defect positions): 2.6 min on 16 vCPUs (Intel Xeon).", "r²SCAN relaxation in a fixed cell, 2 runs (112 atoms, 4 k-points, 6 steps): 5.0 to 5.3 min each on 16 vCPUs.", "r²SCAN single point, 3 runs (112 atoms): from 2.4 min (16 k-points) to 4.5 min (4 k-points, spin-polarised) on 16 vCPUs (AMD EPYC), summing to 10 min.", "r²SCAN single point, 2 runs (28 atoms): 7 s (16 k-points) and 14 s (64 k-points) on 4 vCPUs (AMD EPYC).", "Together these used 6.2 vCPU-hours.", "Its runs, timed or not, include those on the perfect crystal."]}}